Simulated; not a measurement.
{"formula": "RbTl2TcBr8", "space_group": "P2/m", "property": "band gap", "method": {"name": "HSE06, without phonons or spin–orbit coupling", "program": "dft", "known_error": "In our one test on a magnet of a 4d or 5d metal HSE06's gap was about 2 eV wider than the measured one, and in 44 magnetic insulators of 3d metals it missed by 0.7 eV on average."}, "notes": ["Whether the gap is direct is judged in the zone of the magnetic cell, which is twice as large as the crystal's primitive cell and folds its bands.", "Spin–orbit coupling, which is left out, may change this gap.", "The remaining notes are on the crystal's structure and ground state.", "r²SCAN+rVV10 can choose the wrong magnetic order, or give one to a crystal that really has none."], "caution": "The crystal's structure or ground state is in some doubt; see the notes after the results.", "structure": {"cell": {"a": 6.219, "b": 9.536, "c": 7.29, "beta": 113.97}, "sites": [["Rb", "1a", 0, 0, 0], ["Tl", "2k", 0, 0.2434, 0.5], ["Tc", "1b", 0, 0.5, 0], ["Br", "2m", 0.3155, 0, 0.6957], ["Br", "2n", 0.2312, 0.5, 0.7901], ["Br", "4o", 0.2653, 0.3129, 0.2226]], "relaxed_in": "r²SCAN+rVV10", "starting_structure": "a calculated one from the Alexandria database"}, "values": {"band_gap_eV": 0.39, "gap_type": "indirect", "least_direct_gap_eV": 0.46, "band_gap_with_spin_orbit_eV": null}, "ground_state": {"method": "r²SCAN+rVV10", "program": "dft", "energy_above_hull_meV_per_atom": 103, "band_gap_eV": 0.08, "band_gap_with_spin_orbit_eV": 0.08, "magnetic_order": "antiferromagnetic", "kind_of_order_is_decided_in_this_method": false}, "notes_on_the_results": {"notes": ["HSE06 with spin–orbit coupling isn't set up here for magnets. The change that the coupling makes in r²SCAN+rVV10 would leave a gap of 0.38 eV, but what it does to this partly filled shell there needn't hold in HSE06.", "The remaining notes are on the crystal's structure and ground state.", "The crystal's strongest bonds, judged by their lengths, formed layers before its relaxation, and now form a three-dimensional network.", "The magnetic order is undecided, since the lowest states are too close to rank with confidence."]}, "run_times": {"this_property": ["HSE06 single point with band energies, 3 runs (24 atoms, 12 k-points, spin-polarised): from 29 s (bands at 8 k-points) to 65 s (bands at 5 k-points) on 32 vCPUs, summing to 2.1 min.", "PBEsol+U single point, 6 runs (24 atoms, 4 k-points, spin-polarised): 6 to 8 s each on 4 vCPUs (AMD EPYC), summing to 44 s.", "PBEsol+U search for the lowest filling of the orbitals (24 atoms, 4 k-points, spin-polarised, light settings): 14 s on 4 vCPUs (AMD EPYC).", "Together these used 70 vCPU-minutes."]}}